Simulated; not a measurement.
{"step": "acac* → CH3C(O)CHC(CH2)O* + H*", "abbreviations": {"acac": "acetylacetonate, C5H7O2"}, "face": "Rh(111)", "about": "Part of a network of reactions for the thermal atomic layer deposition of Rh on itself. The slab was cut from the crystal at rev-vdW-DF2's lattice (a = 3.811 Å), and is 6.6 Å thick, with its lowest 50% of atoms held. In rev-vdW-DF2's tests of this slab with Cl, CO and an adatom, a finer k-mesh than the energies' moved an energy of adsorption by up to 0.01 eV (0.6%), a wider cell (where the site was the same) by 0.04 eV (2.1%), and more held layers by 0.06 eV (3.0%), where the percentages are of those energies' mean size. The clean slab has no moment in rev-vdW-DF2, but r²SCAN+rVV10 has a magnetic state that is 3 meV an atom lower, which isn't used.", "method": "Plane-wave PAW DFT in our DFT code. rev-vdW-DF2 made the structures and vibrations, from starts that learned potentials proposed, and r²SCAN+rVV10, optB88-vdW and RPBE are single points on those structures. optB88-vdW is close kin to rev-vdW-DF2, so their agreement shows little, and RPBE has no dispersion, so it binds large fragments too weakly. A star marks what is adsorbed. Each fragment is alone in its cell on a clean face, where a film that grows is crowded and rough. Energies are electronic, with no zero-point energy unless they say so. The slab is Rh64, with its lowest 32 atoms held, in a cell of 1.01 nm² by 25 Å, with a dipole correction. Its k-mesh is 2×2 shifted for structures and 3×3 shifted for energies, which are extrapolated from a Gaussian smearing of 0.2 eV. Each energy had a search for lower electronic states. rev-vdW-DF2's also tested for a magnet, and the other methods have spin only where it found one. Wavenumbers are with the slab held still, so by the reduced mass the stretch of a bond to one of its atoms is too low, by up to about half where that atom is much the lighter. Reactants and products are each at their lowest found, and apart, from runs that aren't among those timed here. Atoms count as bonded within 1.22 times the sum of their covalent radii plus 0.1 Å, and hollows of different stacking aren't told apart.", "search": "The learned potential PET-MAD began 18 scans and 40 guesses with the bonds half made, and refined the lowest, which it also tried at 24 other places. Another learned potential climbed from 32 copies of the lowest tops. DFT tried 2 of the lowest paths, and a lower one may exist. Moves between sites and conformers are taken to be faster than the step. One calculator jumped between all these structures, which is the likely cause of any warning on its trajectory's energy.", "known_errors": ["Against 15 barriers of small molecules on Ru, Rh, Ir and NiAl, derived from measurements (three are those of functionals that match molecular beams, one of them RPBE), the mean absolute error was 0.41 eV (46% of the mean size) in rev-vdW-DF2, 0.50 (55%) in r²SCAN+rVV10, 0.35 (39%) in optB88-vdW and 0.16 (18%) in RPBE. On average rev-vdW-DF2 put the 7 from the gas 0.56 eV (77%) too low, the 5 splittings on the surface 0.29 eV (31%) too low and the 3 recombinations 0.28 eV (22%) too high. In rev-vdW-DF2, 29 differences between them of over 0.2 eV (0.87 on average) were 58% off, and 86% had the right sign. So rev-vdW-DF2 missed our pass mark (0.2 eV and 25%, with differences under 50% off and 85% right in sign). RPBE met it. Trends between faces are barely tested. No measured case had a halogen, a precursor or a large ligand, or was on Mo or a silicide.", "A random 162 steps were searched again on PET-MAD alone, about three times as hard and from another seed. In rev-vdW-DF2 its top was over 0.1 eV lower (about 14% of a typical barrier) in 24, and that much higher in 11. Only 10 of the lower ones were converged saddles that lead to the products, and those were at most 0.5 eV lower.", "As a test of the program alone, VASP made r²SCAN+rVV10 single points on the same structures for 1099 steps of smaller fragments without spin. Its barriers differed from our DFT code's by a mean 0.004 eV (0.6% of their mean size), and by at most 0.03."], "outcome": "The top is a saddle that was converged on DFT's forces, with a negative curvature along its mode. DFT relaxations from its two sides gave the structures before and after it. Those could stop at 0.05 eV/Å, so either may be a shelf and no true minimum.", "top_above_the_reactants_eV": {"rev-vdW-DF2": 0.39, "r²SCAN+rVV10": 0.32, "optB88-vdW": 0.46, "RPBE": 0.43, "range": "0.14 eV, 35% of their mean size (0.14 eV without RPBE)"}, "reaction_energy_eV": {"rev-vdW-DF2": -0.29, "r²SCAN+rVV10": -0.41, "optB88-vdW": -0.25, "RPBE": -0.26, "range": "0.16 eV, 53% of their mean size (0.16 eV without RPBE)", "signs": "agree"}, "rates": {"about": "By transition-state theory, at kT/h over the highest in free energy of the top and the two sides, with no tunnelling, diffusion or count of equivalent paths. Where two fragments meet, a constant is per site, and is to be multiplied by both coverages. The adsorbate's atoms vibrate harmonically on a rigid slab, with imaginary modes and those under 50 cm⁻¹ raised to that, which understates the entropy of what is loosely bound.", "°C": [200, 300, 400], "forward": {"rev-vdW-DF2_zero_point_change_to_the_top_eV": -0.14, "rev-vdW-DF2_prefactor_over_the_top_at_300_°C_per_s": "1.8e+13", "log10_rate_constant_per_s": {"rev-vdW-DF2": [10.5, 11.1, 11.4], "r²SCAN+rVV10": [11.2, 11.6, 11.9], "optB88-vdW": [9.8, 10.4, 10.9], "RPBE": [10.1, 10.7, 11.2], "range": [1.4, 1.2, 1.0], "range_without_RPBE": [1.4, 1.2, 1.0]}}, "backward": {"rev-vdW-DF2_zero_point_change_to_the_top_eV": -0.03, "rev-vdW-DF2_prefactor_over_the_top_at_300_°C_per_s": "1.0e+13", "log10_rate_constant_per_s": {"rev-vdW-DF2": [6.0, 7.3, 8.2], "r²SCAN+rVV10": [5.4, 6.8, 7.8], "optB88-vdW": [5.7, 7.0, 8.0], "RPBE": [5.9, 7.2, 8.1], "range": [0.6, 0.5, 0.4], "range_without_RPBE": [0.6, 0.5, 0.4]}}}, "in_rev-vdW-DF2": {"apart": {"acac*": "C to 1 Rh (×3); O to 2 Rh; O to 1 Rh", "CH3C(O)CHC(CH2)O*": "C to 1 Rh (×3); O to 1 Rh (×2)", "H*": "H to 3 Rh"}, "along_the_path": {"before": {"eV_against_the_top_on_the_structures_mesh": -0.06, "parting_C1–H3_Å": 1.17, "bonded": "C to 1 Rh (×3); H to 1 Rh; O to 1 Rh (×2)"}, "top": {"eV_against_the_top_on_the_structures_mesh": 0.0, "parting_C1–H3_Å": 1.42, "bonded": "C to 1 Rh (×3); H to 1 Rh; O to 1 Rh (×2)"}, "after": {"eV_against_the_top_on_the_structures_mesh": -0.46, "parting_C1–H3_Å": 2.32, "bonded": "C to 1 Rh (×2); H to 3 Rh; O to 1 Rh (×2)"}}, "at_the_top": {"bonds_to_the_slab_Å": {"C1–Rh(s)": [2.27], "H3–Rh(s)": [1.73], "C5–Rh(s)": [2.26], "O6–Rh(s)": [2.06], "C7–Rh(s)": [2.15], "O14–Rh(s)": [2.1]}, "own_bonds_Å": {"C1–C5": 1.46, "C5–O6": 1.32, "C5–C7": 1.48, "C7–C9": 1.44, "C9–C10": 1.5, "C9–O14": 1.29}, "bader_charge_e": -0.6, "bader_charges_e": {"C1": -0.1, "C5": 0.62, "O6": -1.02, "C7": -0.1, "C9": 0.74, "C10": 0.01, "O14": -1.08}, "work_function_eV": {"clean": 5.43, "with_it": 4.58}, "d_band_centre_of_the_bonded_atoms_when_clean_eV": -1.77, "largest_move_of_a_slab_atom_Å": 0.16, "wavenumbers_cm-1": "730i 65 85 91 121 155 216 252 273 307 314 381 402 427 497 539 589 637 800 868 892 919 973 981 1057 1071 1145 1239 1262 1336 1351 1378 1390 1412 1421 1541 2924 2987 3004 3029 3039 3094", "structure_Å": "C1 0.00 0.00 2.40; H2 0.19 -0.99 2.82; H3 -0.85 -0.46 1.36; H4 -0.78 0.58 2.91; C5 1.23 0.73 2.09; O6 2.37 0.06 2.05; C7 1.36 2.20 2.17; H8 2.32 2.50 2.61; C9 0.26 3.09 2.42; C10 0.49 4.36 3.20; H11 0.26 4.14 4.26; H12 -0.19 5.15 2.87; H13 1.53 4.70 3.13; O14 -0.97 2.79 2.14; Rh(s) 0.15 0.25 0.16; Rh(s) 2.89 0.24 0.06; Rh(s) 1.50 2.66 0.08; Rh(s) -1.24 2.62 0.06"}}, "run_times": ["a search for a fragment's poses with the learned potential PET-MAD (78 atoms): 331 s on 16 vCPUs (AMD EPYC).", "a search for a step's saddles with the learned potential PET-MAD (78 atoms): 1,003 s on 16 vCPUs (AMD EPYC).", "rev-vdW-DF2 search for a saddle and its ends in our DFT code, with the learned potential PET-MAD choosing the steps (78 atoms): 379 s on 16 vCPUs (AMD EPYC).", "rev-vdW-DF2 relaxation of a slab in our DFT code (64 atoms): 27 s on 16 vCPUs (AMD EPYC).", "rev-vdW-DF2 single point on a slab in our DFT code, with a search for lower electronic states, 3 runs (64 to 78 atoms): 18 to 354 s each on 16 vCPUs (AMD EPYC).", "r²SCAN+rVV10 single point on a slab in our DFT code, with a search for lower electronic states, 2 runs (64 to 78 atoms): 101 to 200 s each on 16 vCPUs (AMD EPYC).", "optB88-vdW single point on a slab in our DFT code, with a search for lower electronic states, 2 runs (64 to 78 atoms): 40 to 67 s each on 16 vCPUs (AMD EPYC).", "RPBE single point on a slab in our DFT code, with a search for lower electronic states, 2 runs (64 to 78 atoms): 29 to 46 s each on 16 vCPUs (AMD EPYC).", "searches for saddles and their ends with a learned potential, and not DFT (78 atoms): 12 s on one shared H100.", "rev-vdW-DF2 force constants of an adsorbate by finite differences in our DFT code, 3 runs (78 atoms): 366 to 415 s each on 16 vCPUs (AMD EPYC)."]}